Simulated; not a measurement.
{"formula": "Hg2Mo2TeO9", "space_group": "P2_1/c", "property": "spin–orbit splittings at the band edges", "method": {"name": "r²SCAN with spin–orbit coupling", "program": "dft", "known_error": "In our tests on 11 semiconductors with no atom heavier than tellurium, r²SCAN's split-off energies were typically 5% under the measured ones (in Carrier and Wei, arXiv:cond-mat/0403409), while its gaps are usually too narrow, and its spin splittings have had only one test against measurement (Sakano et al., arXiv:1205.3005)."}, "notes": ["The bands, and so the gap, were made self-consistent with spin–orbit coupling, with no atom moved.", "The crystal has an inversion, which with time reversal keeps every level twofold, so no band's spins are split.", "Coordinates of k are in the reciprocal axes of the conventional cell.", "The remaining notes are on the crystal's structure and ground state.", "The gap in r²SCAN is typically 20 to 30% too narrow, by our tests."], "values": {"r²SCAN_gap_without_the_coupling_eV": 2.29, "r²SCAN_gap_with_the_coupling_eV": 2.27, "valence_top_at": "zone-boundary point k = (0.5, 0, 0)", "conduction_bottom_at": "near k = (0.46, 0.29, −0.42)", "valence_spin_splitting_meV": 0, "valence_spin_splitting_coefficient_α_eV_Å": 0, "conduction_spin_splitting_meV": 0, "conduction_spin_splitting_coefficient_α_eV_Å": 0}, "structure": {"cell": {"a": 9.625, "b": 7.745, "c": 11.361, "beta": 93.01}, "sites": [["Hg", "4e", 0.0457, 0.1502, 0.0749], ["Hg", "4e", 0.155, 0.5281, 0.3118], ["Mo", "4e", 0.2518, 0.0509, 0.3756], ["Mo", "4e", 0.3361, 0.7378, 0.5948], ["Te", "4e", 0.4264, 0.2124, 0.6959], ["O", "4e", 0.1079, 0.5738, 0.848], ["O", "4e", 0.1608, 0.7345, 0.1125], ["O", "4e", 0.1965, 0.2006, 0.4802], ["O", "4e", 0.2338, 0.1843, 0.234], ["O", "4e", 0.3458, 0.5051, 0.2217], ["O", "4e", 0.3435, 0.563, 0.5039], ["O", "4e", 0.3672, 0.5848, 0.979], ["O", "4e", 0.3771, 0.6236, 0.7489], ["O", "4e", 0.4507, 0.2077, 0.3558]], "relaxed_in": "r²SCAN", "starting_structure": "a calculated one from the Materials Cloud three-dimensional crystals database, as copied in the data set Massive Atomic Diversity"}, "ground_state": {"method": "r²SCAN", "program": "dft", "energy_above_hull_meV_per_atom": 3, "magnetic_order": "none"}, "notes_on_the_results": {"notes": ["Without the coupling, neither edge is a threefold level that lies clear of the other bands, so no split-off energy is given."]}, "run_times": {"this_property": ["r²SCAN+SOC single point with band energies (56 atoms, 18 k-points, with a search for the band edges over many further k-points): 2.5 min on 16 vCPUs (Intel Xeon)."]}}